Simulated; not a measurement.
{"formula": "AlWO4", "space_group": "P2_1/c", "property": "magnetic ground state among collinear orders", "method": {"name": "r²SCAN+U (U = 3 eV on W)", "program": "dft", "known_error": "On oxides and halides with a U in our tests, it told rightly whether a magnet has a net moment or is an antiferromagnet in 158 of 184, missed measured ordered moments by 0.3 μB on average, and gave an order to 10 of 11 that really have none. Its competing phases and elements may have used one too. Put on one zero, their energies agreed within 0.13 meV per atom in nine of ten, but about one magnetic run in fifty ended in another state."}, "notes": ["The moments are spins alone, and a site's is that within a sphere whose radius is about 0.4 of its atom's shortest bond. That holds only a third to three quarters of a 4d or 5d ion's spin.", "The values with spin–orbit coupling rest on a further run, with no atom moved and the spins started along c. All the others leave it out.", "The gap in r²SCAN+U may be too narrow, but a U on Mo or W can also open a gap in a crystal that is really a metal.", "The magnetic orders were compared without spin–orbit coupling, which is strong on W, and can change which is lowest.", "A U can give moments to a compound with one d electron that really has none, as it does the metal SrVO₃, and VO₂, whose ions really pair."], "caution": "Some of these results are doubtful; see the notes after them.", "structure": {"cell": {"a": 5.405, "b": 4.499, "c": 5.431, "beta": 112.84}, "sites": [["Al", "2a", 0, 0, 0], ["W", "2d", 0.5, 0, 0.5], ["O", "4e", 0.1468, 0.197, 0.3392], ["O", "4e", 0.3404, 0.6929, 0.64]], "relaxed_in": "r²SCAN+U (U = 3 eV on W)", "starting_structure": "a calculated one from the Alexandria database"}, "values": {"magnetic_order": "antiferromagnetic", "kind_of_order_is_decided_in_this_method": true, "net_moment_μB_per_formula_unit": 0.0, "site_moments_μB": {"W": [0.47, -0.47]}, "with_spin_orbit": {"sizes_of_spin_moments_μB": {"W": 0.46}}, "without_it_on_the_same_k_points": {"sizes_of_spin_moments_μB": {"W": 0.47}}, "list_of_orders": [{"order": "the ground state's order (spins opposed in none of the W–W pairs at 3.53 Å, none at 4.50 Å, all at 5.41 Å and none at 5.43 Å)", "energy_meV_per_magnetic_atom": -5.2}, {"order": "spins opposed in half of the W–W pairs at 3.53 Å, all at 4.50 Å, all at 5.41 Å and none at 5.43 Å", "energy_meV_per_magnetic_atom": -4.6}, {"order": "spins opposed in half of the W–W pairs at 3.53 Å, none at 4.50 Å, none at 5.41 Å and all at 5.43 Å", "energy_meV_per_magnetic_atom": -4.6}, {"order": "spins opposed in half of the W–W pairs at 3.53 Å, all at 4.50 Å, none at 5.41 Å and all at 5.43 Å", "energy_meV_per_magnetic_atom": -3.5}, {"order": "spins opposed in all of the W–W pairs at 3.53 Å, none at 4.50 Å, all at 5.41 Å and none at 5.43 Å", "energy_meV_per_magnetic_atom": -3.2}, {"order": "parallel spins", "energy_meV_per_magnetic_atom": 0}]}, "ground_state": {"method": "r²SCAN+U", "program": "dft", "energy_above_hull_meV_per_atom": 51}, "notes_on_the_results": {"notes": ["By their coarse meshes of k-points, the list's energies can be several meV off.", "The crystal lies 51 meV per atom above another structure of this formula, a measured one (COD 1544388) in space group C2/m.", "Spins are parallel out to 4.50 Å, and opposed in all of the W–W pairs at 5.41 Å and in none at 5.43 Å. The spins form alternating (100) layers, 5.0 Å apart.", "This is the lowest state found from 11 collinear starts. The list's distances and energies, per W, are from rougher runs with fewer k-points, on the structure relaxed from parallel spins. With the full k-points, and relaxed only where that promised a gain, this state lies 5.2 meV per W below parallel spins. Relaxing this order promised next to no gain, so its structure is the one to which the parallel start relaxed. The list leaves out further states, from −3.2 up.", "The electrons with a U may settle in several states, and this is the lowest that a search found in this cell."]}}